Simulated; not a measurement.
{"formula": "Ca4PtO6", "space_group": "R-3c", "property": "refractive index and optical absorption", "method": {"name": "r²SCAN by independent particles, moved to HSE06's gap, without excitons, local fields, phonons or spin–orbit coupling", "program": "dft", "known_error": "In our tests on 54 crystals with direct gaps over 1.2 eV, it missed the refractive index measured below the gap by 3% on average, while Abbe numbers were about a quarter too high, and absorption near the edge was often only half the measured."}, "notes": ["If p, d or f levels of Pt form a band edge, spin–orbit coupling mixes them, which can brighten a weak or forbidden transition, though not one that parity forbids.", "If this gap lies between the filled and the empty d levels of Pt, excitations within that shell can absorb light far below it.", "The onsets share the error of HSE06's gap. We have no test on such crystals, and in our tests on nine compounds of Pd, Pt or Ir without moments, none an oxide, fluoride or chloride, HSE06 missed the measured gap by 0.3 eV on average, either way.", "The remaining notes are on the crystal's structure and ground state.", "In our tests on compounds of Rh, Ir, Pd, Pt or Au with oxygen or a halogen, the gap in r²SCAN was typically 30 to 50% narrower than HSE06's, which may itself be too wide."], "structure": {"cell": {"a": 9.317, "c": 11.209}, "sites": [["Ca", "6a", 0, 0, 0.25], ["Ca", "18e", 0.3634, 0, 0.25], ["Pt", "6b", 0, 0, 0], ["O", "36f", 0.0335, 0.1924, 0.3951]], "relaxed_in": "r²SCAN", "starting_structure": "a measured one from the Crystallography Open Database"}, "values": {"refractive_index_at_long_wavelengths": 2.04, "electronic_permittivity": 4.18, "refractive_index_at_589_nm": 2.09, "refractive_index_at_589_nm_by_polarisation": {"across c": 2.08, "along c": 2.12}, "birefringence_at_long_wavelengths": 0.04, "birefringence_at_589_nm": 0.044, "abbe_number": 29, "onset_of_direct_absorption_at_1_per_μm_eV": 4.38, "onset_above_band_gap_eV": 0.18, "onset_of_direct_absorption_at_10_per_μm_eV": 4.66, "direct_absorption_at_589_nm_per_μm": 0, "efficiency_of_an_ideal_solar_cell_0.5_μm_thick_by_direct_absorption_percent": 0.0}, "ground_state": {"method": "r²SCAN", "program": "dft", "energy_above_hull_meV_per_atom": 5, "magnetic_order": "none"}, "notes_on_the_results": {"notes": ["Every transition is moved up by 1.32 eV, which makes the least direct gap 4.21 eV, as in HSE06. That is also its band gap, to within 0.02 eV.", "The transition across r²SCAN's least direct gap, at Γ, is forbidden or nearly so: its Kane energy 2|p|²/m is under 0.01 eV. The first transition at that point whose mean Kane energy is 1 eV or more lies 1.43 eV higher.", "The polarisations' onsets lie close together: their spread, from where one reaches 1 per μm to where all do, is 0.06 eV.", "Up to 11 eV, the mean ε₂, smoothed, has peaks of 1.4 at 4.8 eV, 5.9 at 6.1 eV, 6.8 at 8.0 eV and 5.0 at 10.3 eV."]}, "run_times": {"this_property": ["HSE06 single point (22 atoms, 32 k-points): 29 s on 16 vCPUs (AMD EPYC).", "r²SCAN single point with independent-particle optics, 2 runs (22 atoms, 54 k-points): 10 s (1 k-point for the optics, 84 empty bands) and 8.4 min (113 empty bands) on 4 vCPUs (AMD EPYC).", "Together these used 42 vCPU-minutes."]}}